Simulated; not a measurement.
{"formula": "RhPtP", "space_group": "Pcca", "property": "Bader charges", "method": {"name": "r²SCAN, with Bader's analysis of the density", "program": "our DFT code", "known_error": "In our tests on over 100 crystals, our DFT code's and VASP's mean charges of an element differed by 0.01 e in the median, and by about 0.3 e at most, in perchlorates, where our DFT code's match a calculation with all the electrons."}, "notes": ["A Bader charge is not an oxidation state: in a salt it's usually smaller, and in an alloy it also counts how the atoms share the space.", "Our own script averages the atoms' charges, and gives any maximum of the density on a bond between two like atoms of a non-metal or metalloid to those atoms.", "Electrons between the atoms, as in an electride, count as an atom's unless the density has a maximum there.", "The values leave out spin–orbit coupling."], "structure": {"cell": {"a": 5.725, "b": 5.54, "c": 5.554}, "sites": [["Rh", "4d", 0.25, 0, 0.0016], ["Pt", "4e", 0.25, 0.5, 0.4765], ["P", "4c", 0, 0.2298, 0.25]], "relaxed_in": "r²SCAN", "starting_structure": "a calculated one from the Alexandria database"}, "values": {"mean_charges_e": {"Rh": -0.01, "Pt": -0.18, "P": 0.2}, "mean_basin_volumes_Å3": {"Rh": 15.1, "Pt": 17.4, "P": 11.5}}, "ground_state": {"method": "r²SCAN", "program": "our DFT code", "energy_above_hull_meV_per_atom": 72, "magnetic_order": "none"}, "run_times": {"this_property": ["Our DFT code, r²SCAN single point with Bader charges (12 atoms, 490 k-points): 61 s on 4 vCPUs (Intel Xeon)."]}}